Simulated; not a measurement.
{"formula": "Sr4Ir6O19", "space_group": "I23", "property": "magnetic moments under pressure", "method": {"name": "r²SCAN, from cells of slightly less and more volume with the shape and atoms relaxed, at 0 K", "program": "dft", "known_error": "In our tests of r²SCAN on three strongly magnetic metals, the net moment's fall with pressure was within 12% of the measured one in two of them, but three times too small in YFe₂, and in 29 crystals whose d ln m/d ln V was 1 or more, another meta-GGA found no magnetic order in half, and typically differed by a factor of two in the rest."}, "notes": ["The values leave out spin–orbit coupling.", "The remaining notes are on the crystal's structure and ground state.", "Without a U, r²SCAN can turn an insulating oxide or halide with moments into a metal.", "The magnetic orders were compared without spin–orbit coupling, which is strong on Ir, and can change which is lowest.", "r²SCAN can give a metal moments that are too large, or that the real one lacks, and can choose the wrong order."], "caution": "The crystal's structure or ground state is in some doubt; see the notes after the results.", "values": {"log_moment_slope_with_log_volume": -2.76, "hydrostatic_bulk_modulus_GPa": 113}, "structure": {"cell": {"a": 9.273}, "sites": [["Sr", "8c", 0.1488, 0.1488, 0.1488], ["Ir", "12e", 0.1613, 0.5, 0], ["O", "2a", 0, 0, 0], ["O", "12d", 0.3595, 0, 0], ["O", "24f", -0.0038, 0.2918, 0.3396]], "relaxed_in": "r²SCAN", "starting_structure": "a calculated one from the Alexandria database"}, "ground_state": {"method": "r²SCAN", "program": "dft", "energy_above_hull_meV_per_atom": 0, "magnetic_order": "antiferromagnetic"}, "notes_on_the_results": {"notes": ["With 2% less and more volume (steps of 0.02 in ln V), and the shape and atoms relaxed, in the same magnetic order, the pressure changes by +2.26 and −2.26 GPa, which is a bulk modulus of 113 GPa.", "The integral of the spin density's size, which is 0.23 μB per atom, changes by +6.52% when squeezed and by −4.52% when stretched, so d ln m/d ln V is −2.76.", "The remaining notes are on the crystal's structure and ground state.", "Spin–orbit coupling takes the ground state's density of states at the Fermi level from 0.20 to 0.41 per eV per atom.", "By the formula's charges, its Ir has four 5d electrons, and in an octahedron spin–orbit coupling usually leaves such an ion with no moment (J = 0). So the real crystal may well have no moments on Ir, and no order of them. In our tests K₂OsBr₆ and Ba₂YIrO₆ kept their moments even with the coupling, though both are really non-magnetic (Warzanowski et al., doi:10.1103/PhysRevB.108.125120, 2023; and Hammerath et al., arXiv:1707.06027, 2017)."]}, "run_times": {"this_property": ["r²SCAN relaxation in a fixed cell, 3 runs (58 atoms, 108 k-points, spin-polarised): from 3.0 min (2 steps) to 14 min (7 steps) on 16 vCPUs (AMD EPYC), summing to 24 min."]}}